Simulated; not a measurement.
{"formula": "Mg2FeWO6", "space_group": "P2_1/c", "property": "electric field gradients and quadrupole couplings", "method": {"name": "r²SCAN+U (U = 2.5 eV on Fe and 3 eV on W)", "program": "dft", "known_error": "In our tests on 74 crystals, none a known magnet or with a U, 83 quadrupole couplings lay typically 10% from the measured ones, but small ones can be far off, and in four salts with nearly degenerate d orbitals Fe's Mössbauer splittings were mostly 1.6 to 3 times too large."}, "notes": ["The gradients are for atoms at rest. Vzz is the tensor's principal value of largest size. A coupling is the size of eQVzz/h, for the isotope's tabulated quadrupole moment Q (Stone, IAEA, INDC(NDS)-0833, 2021). A site's number counts its element's sites in the structure's order.", "Spin–orbit coupling is left out, which can move the gradients at and beside W. In our tests it moved some heavy elements' by next to nothing, and Bi's in Bi₂Se₃ by over half.", "We haven't compared a gradient at W with measurement, so the known error doesn't cover it.", "The gradients are those of the magnetic state, whose order, uneven filling of the orbitals or slight distortion can give a site a gradient or an asymmetry that the structure's symmetry forbids. Where it makes a site's atoms differ, the largest is given. An NQR line leaves out the hyperfine field of that order, which would split it.", "The remaining notes are on the crystal's structure and ground state.", "In our tests on oxides, the gap in r²SCAN with a U missed measured ones by 0.5 eV on average, and was about as often too wide as too narrow.", "r²SCAN+U can choose the wrong magnetic order, or give one to a crystal that really has none."], "caution": "Some of these results are doubtful; see the notes after them.", "values": {"sites": {"Mg": {"Vzz_1e21_V_per_m2": -1.86, "asymmetry": 0.31, "Vzz_axis": "at 39° to its shortest bond (to O)", "isotope": "25Mg", "quadrupole_coupling_size_MHz": 8.97, "highest_NQR_line_MHz": 2.64}, "Fe": {"Vzz_1e21_V_per_m2": 11.0, "asymmetry": 0.56}, "W": {"Vzz_1e21_V_per_m2": -7.21, "asymmetry": 0.48}, "O1": {"Vzz_1e21_V_per_m2": 1.98, "asymmetry": 0.9, "isotope": "17O", "quadrupole_coupling_size_MHz": 1.23, "highest_NQR_line_MHz": 0.33}, "O2": {"Vzz_1e21_V_per_m2": 2.62, "asymmetry": 0.37, "isotope": "17O", "quadrupole_coupling_size_MHz": 1.62, "highest_NQR_line_MHz": 0.474}, "O3": {"Vzz_1e21_V_per_m2": -1.53, "asymmetry": 0.92, "isotope": "17O", "quadrupole_coupling_size_MHz": 0.945, "highest_NQR_line_MHz": 0.253}}}, "structure": {"cell": {"a": 5.136, "b": 5.269, "c": 9.315, "beta": 123.26}, "sites": [["Mg", "4e", 0.2281, 0.0417, 0.7265], ["Fe", "2a", 0, 0, 0], ["W", "2d", 0.5, 0, 0.5], ["O", "4e", 0.147, 0.0982, 0.2771], ["O", "4e", 0.2257, 0.6765, 0.0444], ["O", "4e", 0.438, 0.2051, 0.0984]], "relaxed_in": "r²SCAN+U (U = 2.5 eV on Fe and 3 eV on W)", "starting_structure": "a calculated one from the Materials Project"}, "ground_state": {"method": "r²SCAN+U", "program": "dft", "energy_above_hull_meV_per_atom": 67, "magnetic_order": "antiferromagnetic"}, "notes_on_the_results": {"notes": ["Where the asymmetry is near 1, Vzz's sign and axis say little.", "The remaining notes are on the crystal's structure and ground state.", "Another structure of this formula, one from the Materials Project in space group P1, lies 37 meV per atom below the crystal.", "The lowest calculated mixture of competing phases rests on the fitted energy of Fe, with which that metal's compounds are usually off by 0.1 eV for each of its atoms, and seldom by over 0.3. Alloys and other metal-rich compounds of Fe are left out in r²SCAN+U, and one of them might lower the mixture.", "The electrons with a U may settle in several states, and this is the lowest that a search found in this cell."]}, "run_times": {"this_property": ["r²SCAN+U single point with electric field gradients (40 atoms, 96 k-points, spin-polarised): 51 s on 16 vCPUs (AMD EPYC)."]}}